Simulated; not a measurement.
{"formula": "SrNi2TeO6", "space_group": "R3", "property": "lattice thermal conductivity", "of": {"temperature_K": 600}, "method": {"name": "the phonons' Boltzmann equation with three-phonon, four-phonon and isotope scattering but none by spins, and wave-like tunnelling between branches, on forces from r²SCAN+U", "program": "The DFT code, phono3py 4.13 and FourPhonon 1.3, with our own scripts for the force constants", "known_error": "In our test of r²SCAN near 300 K on 7 crystals with such strongly damped phonons, it was typically a factor of 1.4 from the measured value, and mostly too low. None of those was a metal or a magnet, or held hydrogen."}, "notes": ["The crystal is taken as perfectly ordered, and any mixing of its elements on one kind of site, as in a solid solution, would usually lower the conductivity, and greatly if their masses differ widely.", "The conductivity is a mean over directions, for the perfect lattice as it is at 0 K, whether or not that survives to this temperature.", "The force constants were fitted to the forces in 142 randomly displaced supercells, with Born charges found by perturbation theory with PBEsol+U, on the crystal as relaxed in that, with a U of 6.2 eV on Ni.", "The forces are those of the ferrimagnetic state that was calculated, at 0 K. Heat that the spins carry is left out, and so is their scattering of phonons. That scattering would lower the lattice's part, above all where the spins are disordered. In our test at 300 K, MnF₂, MnO and MnTe, and NiO and Fe₂O₃ with a U, came out at 0.7 to 1.4 times their measured conductivities, but Cr₂O₃ at 3.4 times.", "The strongest bonds set the cubic forces' share, which says little of a loosely held atom.", "The carriers' medians are weighted by the heat that each mode carries, and that of the free path needn't be the product of the other two. These medians follow whichever modes still carry the heat, so more scattering can raise them.", "Branches are counted from the lowest at each wavevector.", "The phonons' mesh has 1,089 wavevectors, and a listed mode's share of the heat is that of all its equivalent wavevectors together. The modes nearest Γ also stand for the longer waves that the mesh misses, so their shares, and those of the lowest frequencies, depend on the mesh.", "Tunnelling between branches is in the conductivity, and is left out of the shares of the heat and of the medians.", "An element's sites are numbered in the order in which the structure lists them.", "The heat capacity and the diffusivity too are the vibrations' alone.", "Wavevectors q are in the reciprocal axes of the conventional cell.", "The values leave out spin–orbit coupling.", "The remaining notes are on the crystal's structure and ground state.", "In our tests on oxides of divalent Mn or Ni, the gap in r²SCAN with a U was mostly too narrow, by up to 1.8 eV.", "r²SCAN+U can choose the wrong magnetic order, or give one to a crystal that really has none."], "caution": "Some of these results are doubtful; see the notes after them.", "values": {"conductivity_W_per_m_K": 2.5, "conductivity_by_axis_W_per_m_K": {"a": 2.5, "b": 2.5, "c": 2.4}, "isotopically_pure_conductivity_W_per_m_K": 2.5, "conductivity_in_100_nm_grains_W_per_m_K": 1.9, "conductivity_by_axis_within_one_100_nm_grain_W_per_m_K": {"a": 1.9, "b": 1.9, "c": 1.8}, "frequency_below_which_heat_is_carried_in_100_nm_grains_cm-1": {"50%": 59, "90%": 160}, "percent_of_heat_by_the_lowest_three_branches_in_100_nm_grains": 83, "lattice_thermal_diffusivity_mm2_per_s": 0.77, "isochoric_heat_capacity_MJ_per_m3_K": 3.21, "heat_carriers": {"median_free_path_nm": 27, "median_speed_km_per_s": 3.2, "median_lifetime_ps": 6.1, "percent_of_heat_capacity_that_carries_half_the_heat": 0.28}, "frequency_below_which_heat_is_carried_cm-1": {"50%": 49, "90%": 130}, "percent_of_heat_by_frequency_cm-1": {"0 to 20": 4, "20 to 40": 24, "40 to 60": 34, "60 to 80": 16, "80 to 100": 8, "100 to 120": 2, "120 to 140": 3, "140 to 160": 2, "160 to 180": 2, "180 to 200": 1, "over 200": 4}, "percent_of_heat_by_branch": {"1": 23, "2": 33, "3": 31, "4": 3, "5": 2, "6": 2, "7 to 30": 6}, "modes_that_carry_the_most_heat": [{"branch": 3, "at": "q = (1/11, 0, 0)", "equivalent_wavevectors": 6, "frequency_cm-1": 41, "speed_km_per_s": 6.1, "lifetime_ps": 17, "percent_of_heat": 9.8}, {"branch": 2, "at": "q = (1/11, 0, 0)", "equivalent_wavevectors": 6, "frequency_cm-1": 23, "speed_km_per_s": 3.5, "lifetime_ps": 28, "percent_of_heat": 5.3}, {"branch": 3, "at": "q = (0, 0, 1/3)", "equivalent_wavevectors": 2, "frequency_cm-1": 45, "speed_km_per_s": 5.7, "lifetime_ps": 21, "percent_of_heat": 4.7}, {"branch": 2, "at": "q = (0, 1/11, 1/3)", "equivalent_wavevectors": 6, "frequency_cm-1": 35, "speed_km_per_s": 3.4, "lifetime_ps": 23, "percent_of_heat": 4.0}, {"branch": 2, "at": "q = (1/11, 0, 1/3)", "equivalent_wavevectors": 6, "frequency_cm-1": 35, "speed_km_per_s": 3.4, "lifetime_ps": 22, "percent_of_heat": 3.9}, {"branch": 1, "at": "q = (1/11, 0, 0)", "equivalent_wavevectors": 6, "frequency_cm-1": 18, "speed_km_per_s": 2.8, "lifetime_ps": 31, "percent_of_heat": 3.7}, {"branch": 3, "at": "q = (1/11, 0, 1/3)", "equivalent_wavevectors": 6, "frequency_cm-1": 59, "speed_km_per_s": 5.6, "lifetime_ps": 6.0, "percent_of_heat": 2.9}, {"branch": 3, "at": "q = (0, 1/11, 1/3)", "equivalent_wavevectors": 6, "frequency_cm-1": 58, "speed_km_per_s": 5.5, "lifetime_ps": 5.6, "percent_of_heat": 2.7}], "heat_capacity_weighted_anharmonic_linewidth_percent_of_frequency": 5.1, "cubic_forces_at_classical_thermal_displacements_percent_of_harmonic": 20, "four_phonon_percent_of_heat_carrying_phonons_scattering": 9, "tunnelling_percent_of_conductivity": 18}, "structure": {"cell": {"a": 5.341, "c": 14.551}, "sites": [["Sr", "3a", 0, 0, 0], ["Ni", "3a", 0, 0, 0.2124], ["Ni", "3a", 0, 0, 0.7237], ["Te", "3a", 0, 0, 0.5262], ["O", "9b", 0.0016, 0.6808, 0.462], ["O", "9b", 0.1, 0.3633, 0.281]], "relaxed_in": "r²SCAN+U (U = 2.4 eV on Ni)", "starting_structure": "a calculated one from the Open Quantum Materials Database"}, "ground_state": {"method": "r²SCAN+U", "program": "dft", "energy_above_hull_meV_per_atom": 67, "magnetic_order": "ferrimagnetic"}, "notes_on_the_results": {"notes": ["The conductivity would be 8% higher without four-phonon scattering, and unchanged in the relaxation-time approximation.", "Our own correction for the longest sound waves, which phono3py's mesh samples poorly, gives 15% of the conductivity.", "The grains' walls are taken to scatter every phonon. The conductivity in grains includes 0.44 W/(m K) of tunnelling, which was calculated again with the walls' scattering added to the modes' widths. The values by axis within one grain include tunnelling.", "Tunnelling isn't calculated again for the mean values without four-phonon scattering and with one isotope of each element, but is held at 0.44 W/(m K).", "By the fitted force constants, the lowest optical mode at Γ is 125 cm⁻¹, moving the atoms mostly along c, with 66% of its kinetic energy on Sr, 12% on Ni (11% on Ni2), 11% on Te and 10% on O; and the lowest mode of the waves that double the cell, at q = (1/2, 0, 1/2), is 70 cm⁻¹, with 36% of its kinetic energy on Sr, 28% on O (20% on O2), 20% on Te and 16% on Ni. A mode can be low because its atoms are heavy, so these shares needn't show which atom is held most loosely.", "At 600 K its phonons are strongly damped. Heat then also shifts their frequencies, which is left out, and can change the value by a third or more.", "A separate calculation of its harmonic spectrum, by frozen waves, found no imaginary mode at its own wavevectors.", "The remaining notes are on the crystal's structure and ground state.", "The crystal lies 67 meV per atom above another structure of this formula, one from our own calculations in space group C2/m.", "Its opposed Ni moments are equal, as in an antiferromagnet, and it counts as ferrimagnetic only because no symmetry relates their sites."]}, "run_times": {"this_property": ["Drawing of randomly displaced supercells: 1 s on 4 vCPUs (Intel Xeon).", "r²SCAN+U single point, 110 runs (spin-polarised): from 11 s (50 atoms, 6 k-points) to 24 s (50 atoms, 12 k-points) on 16 vCPUs (AMD EPYC), summing to 30 min.", "r²SCAN+U single point, 36 runs (30 atoms, spin-polarised): from 23 s (9 k-points) to 32 s (12 k-points) on 4 vCPUs (AMD EPYC), summing to 16 min.", "PBEsol+U single point, 2 runs (10 atoms, spin-polarised): 11 s (98 k-points) and 19 s (7×7×7 k-mesh) on 4 vCPUs (AMD EPYC).", "PBEsol+U relaxation (10 atoms, 98 k-points, spin-polarised, 6 steps): 16 s on 4 vCPUs (AMD EPYC).", "PBEsol+U single point with band energies (10 atoms, 7×7×7 k-mesh, bands at 92 k-points, spin-polarised): 14 s on 16 vCPUs (AMD EPYC).", "PBEsol+U single point with band energies (10 atoms, 7×7×7 k-mesh, bands at 33 k-points, spin-polarised): 26 s on 4 vCPUs (AMD EPYC).", "PBEsol+U DFPT permittivity and Born charges with their ground state (10 atoms, 5×5×5 k-mesh, further k-points of its own for the field's response, spin-polarised): 27 s on 16 vCPUs (AMD EPYC).", "phono3py and FourPhonon, phonon Boltzmann transport with three-phonon scattering and randomly sampled four-phonon processes, after a fit of force constants to given forces (10 atoms, 1,089 three-phonon q-points): 5.3 min on 16 vCPUs (AMD EPYC).", "Together these used 11 vCPU-hours."]}}